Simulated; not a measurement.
{"formula": "RbTlY2S4", "space_group": "P-6m2", "property": "relaxed structure and formation energy", "method": {"name": "r²SCAN+rVV10", "program": "our DFT code"}, "notes": ["A learned potential took the relaxation's first steps, and DFT finished it. No distortion of lower symmetry was looked for, except any that an order of spins or orbitals brings, so the crystal may be unstable against one.", "The values with spin–orbit coupling rest on a further run, with no atom moved. All the others leave it out. In our tests on six compounds, our DFT code and VASP differed by 0.01 eV per atom on average in the coupling's effect on the formation energy.", "The hull is built from a list of measured and predicted phases of these elements, in the same method. Most of those were relaxed by a learned potential and then loosely by DFT, which in a few left the potential's cell as it was.", "In our tests the cohesive energies of 22 transition metals missed by 0.4 eV per atom on average, and a compound carries its elements' errors in proportion.", "Without spin–orbit coupling, which lowers free atoms of Tl, Pb, Bi and Po, the cohesive energy is too high.", "A label such as S1 counts that element's sites, in the structure's order.", "Our list of phases has no other structure of this formula, so none was compared.", "The gap in r²SCAN+rVV10 is typically 20 to 30% too narrow, by our tests.", "With spin–orbit coupling a gap in r²SCAN+rVV10 is usually too narrow, so it needn't be nearer the real one than the gap without."], "structure": {"cell": {"a": 4.014, "c": 15.087}, "sites": [["Rb", "1a", 0, 0, 0], ["Tl", "1d", "1/3", "2/3", 0.5], ["Y", "2i", "2/3", "1/3", 0.2535], ["S", "2g", 0, 0, 0.3518], ["S", "2h", "1/3", "2/3", 0.1547]], "relaxed_in": "r²SCAN+rVV10", "before_relaxation": {"source": "a calculated one from the Open Quantum Materials Database", "space_group": "P-6m2", "cell": {"a": 4.052, "c": 15.194}, "sites": [["Rb", "1a", 0, 0, 0], ["Tl", "1d", "1/3", "2/3", 0.5], ["Y", "2i", "2/3", "1/3", 0.2526], ["S", "2g", 0, 0, 0.3502], ["S", "2h", "1/3", "2/3", 0.1542]]}}, "values": {"formation_energy_eV_per_atom": -1.958, "energy_above_hull_meV_per_atom": 1, "cohesive_energy_eV_per_atom": 4.98, "band_gap_eV": 2.29, "gap_is_direct": false, "least_direct_gap_eV": 3.09, "density_g_per_cm3": 4.7, "volume_Å3_per_atom": 26.32, "magnetic_order": "none", "formation_energy_with_spin_orbit_eV_per_atom": -1.938, "band_gap_with_spin_orbit_eV": 2.04, "least_direct_gap_with_spin_orbit_eV": 3.06, "dimensions_of_bonding": 3, "is_polar": false, "nearest_neighbours_Å": {"Y–S": 2.75, "Tl–S": 3.22, "Rb–S": 3.29}, "neighbours": {"Rb": "6 S at 3.29 Å [RbS₆ trigonal prism]", "Tl": "6 S at 3.22 Å [TlS₆ trigonal prism]", "Y": "6 S (3 at 2.75 and 3 at 2.76 Å) [YS₆ octahedron, angles 86 to 94°]", "S1": "3 Y at 2.75 Å and 3 Tl at 3.22 Å", "S2": "3 Y at 2.76 Å and 3 Rb at 3.29 Å"}, "lowest_mixture_of_other_formulas": [{"formula": "RbYS2", "space_group": "R-3m", "share_of_atoms": 0.5, "formation_energy_eV_per_atom": -2.182, "structure_is_from": "the Materials Project"}, {"formula": "TlYS2", "space_group": "R-3m", "share_of_atoms": 0.5, "formation_energy_eV_per_atom": -1.736, "structure_is_from": "the Materials Project"}], "energy_above_that_mixture_meV_per_atom": 1}, "notes_on_the_results": {"notes": ["Through its 6 S, Tl shares edges with 6 Tl and 6 Y, and corners with 6 Y. Through its 6 S, Y shares edges with 3 Tl and 6 Y, and corners with 3 Tl. That count leaves out Rb.", "The formation energy is relative to bcc Rb, hcp Tl, hcp Y (ferromagnetic in r²SCAN+rVV10, unlike the real metal; the moments lower that metal by about 40 meV per Y atom) and orthorhombic S₈.", "No moments survive from a start with parallel spins.", "The band gap is indirect, from A to M. The least direct gap lies at L."], "on_the_method": {"known_error": "On compounds with a large volume per atom in our tests, it missed measured formation enthalpies by 0.06 eV per atom and volumes by 1.7% on average. Its competing phases and elements may have used any of our builds. Put on one zero, their energies agreed within 0.13 meV per atom in nine of ten, but about one magnetic run in fifty ended in another state."}}, "run_times": {"relaxation_and_ground_state": ["The learned potential PET-MAD, first guess at the structure, which DFT may not use (8 atoms): 14 s on 4 vCPUs (AMD EPYC).", "Our DFT code, r²SCAN+rVV10 single point, 2 runs (8 atoms): 7 s (50 k-points) and 18 s (72 k-points, spin-polarised) on 4 vCPUs (Intel Xeon).", "Our DFT code, r²SCAN+rVV10 relaxation (8 atoms, 72 k-points, 5 steps): 9 s on 4 vCPUs (Intel Xeon).", "Our DFT code, r²SCAN+rVV10 relaxation (8 atoms, 243 k-points, 3 steps): 6 s on 16 vCPUs (Intel Xeon).", "Our DFT code, r²SCAN+rVV10 single point with band energies, 2 runs (8 atoms, 72 k-points): 10 s (bands at 48 k-points) and 14 s (bands at 43 k-points) on 4 vCPUs.", "Our DFT code, r²SCAN+rVV10+SOC single point with band energies, 2 runs (8 atoms, 50 k-points): 6 s (bands at 8 k-points) and 6 s (with a search for the band edges over many further k-points) on 16 vCPUs (AMD EPYC).", "Together these used 9.6 vCPU-minutes."]}}